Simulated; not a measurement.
{"formula": "Sc2CF2", "space_group": "P-3m1", "property": "electronic permittivity and Born charges", "method": {"name": "HSE06 perturbation theory, with the ions held, on the structure from r²SCAN+rVV10", "program": "dft", "known_error": "In our tests of HSE06 on 19 crystals without moments, the electronic permittivity was typically 2% from the measured one, and at worst 35% too low."}, "notes": ["The indices and the reflectance, at normal incidence, hold well below the gap and above the vibrations, and the polarisability is by Clausius and Mossotti's relation. A single permittivity is a mean over directions, and the single index and the reflectance follow from the mean electronic permittivity. The principal indices are listed lowest first, and the birefringence is their spread.", "Tensors have x along a and y in the plane of a and b, and a Born tensor is that of the atom at its site's listed position, with a row for each direction of the field.", "The structure's stability wasn't tested in HSE06.", "The remaining notes are on the crystal's structure and ground state.", "The gap in r²SCAN+rVV10 is typically 20 to 30% too narrow, by our tests."], "caution": "Some of these results are doubtful; see the notes after them.", "structure": {"cell": {"a": 3.302, "c": 6.435}, "sites": [["Sc", "2d", "1/3", "2/3", 0.1954], ["C", "1a", 0, 0, 0], ["F", "2d", "1/3", "2/3", 0.6367]], "relaxed_in": "r²SCAN+rVV10", "starting_structure": "a calculated one from the Open Quantum Materials Database"}, "values": {"electronic_permittivity": 5.85, "refractive_index": 2.42, "principal_refractive_indices": [1.859, 2.654, 2.654], "birefringence": 0.795, "reflectance_below_the_gap": 0.172, "electronic_polarisability_Å3_per_formula_unit": 8.96, "electronic_permittivity_tensor": [[7.05, 0, 0], [0, 7.05, 0], [0, 0, 3.46]], "born_charges_e": [{"site": "Sc", "mean": 3.48, "tensor": [[4.0, 0, 0], [0, 4.0, 0], [0, 0, 2.43]]}, {"site": "C", "mean": -3.71, "tensor": [[-4.79, 0, 0], [0, -4.79, 0], [0, 0, -1.55]]}, {"site": "F", "mean": -1.63, "tensor": [[-1.61, 0, 0], [0, -1.61, 0], [0, 0, -1.66]]}]}, "ground_state": {"method": "r²SCAN+rVV10", "program": "dft", "energy_above_hull_meV_per_atom": 0, "magnetic_order": "none"}, "notes_on_the_results": {"notes": ["Where the gap without exact exchange is narrow or closed, as it is here, HSE06's electronic permittivity can be far off."]}, "run_times": {"this_property": ["HSE06 single point (5 atoms, 81 k-points): 8 s on 16 vCPUs (AMD EPYC).", "HSE06 DFPT permittivity and Born charges with their ground state (5 atoms, 81 k-points, 160-point k-mesh for the field's response in a reduced basis, 2,016-point k-mesh for the sum of the electric susceptibility, 32-point k-mesh for the exact exchange in that response): 3.8 min on 16 vCPUs (AMD EPYC).", "Together these used 63 vCPU-minutes."]}}